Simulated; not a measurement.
{"formula": "Pd2P2O7", "space_group": "C2/c", "property": "Seebeck coefficient against doping and temperature", "of": {"carriers": "electrons"}, "method": {"name": "Boltzmann equation at a constant relaxation time, on HSE06's bands with spin–orbit coupling, as our own script fitted them to its levels and r²SCAN's", "program": "The DFT code and BoltzTraP2 26.3.1"}, "notes": ["BoltzTraP2 interpolated the bands from 229 k-points that symmetry leaves distinct, and misses further points near the edges by about 2 meV.", "Each mass is that of one parabolic band with as many electrons and the same conductivity or Seebeck coefficient.", "The values without an axis are for grains of all orientations side by side. In so low a symmetry the axes are the conductivity's principal ones, which are found anew at each doping and temperature.", "While one sign of carrier conducts, the coefficient depends on how the relaxation time changes with energy, and not on its length. The second set of values has scattering in proportion to the density of states, which in doped crystals missed measurements by more, nearly always falling short, and sometimes had the wrong sign.", "Doping only moves the Fermi level in the static crystal's bands, which is crude at 10²¹ per cm³. Phonon drag and polarons are left out, and whether the crystal can be so doped or so heated isn't calculated.", "The remaining notes are on the crystal's structure and ground state.", "In our tests on compounds of Rh, Ir, Pd, Pt or Au with oxygen or a halogen, the gap in r²SCAN was typically 30 to 50% narrower than HSE06's, which may itself be too wide."], "caution": "Some of these results are doubtful; see the notes after them.", "values": {"net_doping_per_cm3": [1e+18, 1e+19, 1e+20, 1e+21], "seebeck_coefficient_microvolt_per_K": {"300 K": [-611, -413, -224, -89], "600 K": [-717, -519, -324, -147], "900 K": [-768, -570, -373, -183]}, "seebeck_coefficient_with_scattering_by_density_of_states_microvolt_per_K": {"300 K": [-540, -343, -158, -17], "600 K": [-642, -444, -250, -81], "900 K": [-708, -510, -313, -134]}, "seebeck_coefficient_by_axis_microvolt_per_K": {"best conducting": {"300 K": [-615, -418, -229, -95], "600 K": [-723, -525, -329, -151], "900 K": [-772, -573, -376, -185]}, "second": {"300 K": [-610, -412, -223, -89], "600 K": [-716, -518, -322, -146], "900 K": [-766, -568, -370, -180]}, "third": {"300 K": [-598, -401, -212, -67], "600 K": [-698, -500, -304, -129], "900 K": [-759, -561, -364, -180]}}, "conductivity_over_relaxation_time_1e18_per_ohm_m_s": {"300 K": [0.018, 0.18, 1.7, 13], "600 K": [0.013, 0.13, 1.2, 10], "900 K": [0.0096, 0.096, 0.94, 8.3]}, "conductivity_over_relaxation_time_by_axis_1e18_per_ohm_m_s": {"best conducting": {"300 K": [0.029, 0.29, 2.8, 22], "600 K": [0.022, 0.21, 2.1, 18], "900 K": [0.017, 0.17, 1.6, 15]}, "second": {"300 K": [0.016, 0.16, 1.5, 11], "600 K": [0.011, 0.11, 1.1, 8.7], "900 K": [0.0082, 0.082, 0.81, 7.1]}, "third": {"300 K": [0.009, 0.089, 0.84, 5.4], "600 K": [0.0056, 0.055, 0.53, 4.0], "900 K": [0.0039, 0.039, 0.38, 3.2]}}, "fermi_level_above_the_conduction_band_bottom_eV": {"300 K": [-0.12, -0.06, 0.01, 0.11], "600 K": [-0.31, -0.19, -0.07, 0.08], "900 K": [-0.52, -0.35, -0.16, 0.03]}, "conductivity_mass_in_electron_masses": {"300 K": [1.6, 1.6, 1.6, 2.2], "600 K": [2.2, 2.2, 2.3, 2.8], "900 K": [2.9, 2.9, 3.0, 3.4]}, "seebeck_mass_in_electron_masses": {"300 K": [2.5, 2.5, 2.5, 3.1], "600 K": [2.8, 2.8, 2.9, 3.0], "900 K": [2.8, 2.8, 2.8, 2.7]}, "highest_power_factor_over_relaxation_time_1e10_W_per_m_K2_s": {"300 K": 10, "600 K": 22, "900 K": 28}, "doping_at_that_power_factor_per_cm3": {"300 K": 4e+20, "600 K": 8e+20, "900 K": 1e+21}, "seebeck_coefficient_at_that_power_factor_microvolt_per_K": {"300 K": -131, "600 K": -166, "900 K": -183}, "gap_of_these_bands_eV": 2.85}, "structure": {"cell": {"a": 13.193, "b": 5.321, "c": 8.016, "beta": 97.72}, "sites": [["Pd", "4a", 0, 0, 0], ["Pd", "4c", 0.25, 0.25, 0], ["P", "8f", 0.1094, 0.3758, 0.2686], ["O", "4e", 0, 0.5136, 0.25], ["O", "8f", 0.1116, 0.2509, 0.0917], ["O", "8f", 0.1129, 0.1894, 0.4113], ["O", "8f", 0.1902, 0.424, 0.788]], "relaxed_in": "r²SCAN", "starting_structure": "a calculated one from the Materials Project"}, "ground_state": {"method": "r²SCAN", "program": "dft", "energy_above_hull_meV_per_atom": 0, "magnetic_order": "none"}, "notes_on_the_results": {"notes": ["The bands are r²SCAN's, corrected by a fit to HSE06's own levels at 36 k-points. Near the edges the fit misses a point that is left out of it by about 4 meV, on average.", "The bands have a gap of 2.85 eV, against a gap of 1.15 eV in r²SCAN with spin–orbit coupling.", "Within 0.3 eV of their bottom, the conduction bands have minima at a point near k = (0.53, 0, −0.31) (2 valleys) and at a point near k = (0, 0.31, 0.5) (2 valleys, 0.25 eV higher). Here k is in the reciprocal axes of the conventional cell. Valleys with a barrier of under 15 meV between them count as one.", "The highest power factor is sought among the dopings of 10¹⁷ to 10²¹ per cm³ that give the coefficient the carriers' own sign, and leave the Fermi level within 0.5 eV of the gap. At 900 K it is still rising at one of those limits.", "The remaining notes are on the crystal's structure and ground state.", "Learned potentials relaxed some other structures of this formula and put them higher, and DFT didn't calculate them, so one may still be lower."], "on_the_method": {"known_error": "In our only tests with gaps over 1 eV in r²SCAN, on three oxides and TiCoSb, whose gaps reach 2.2 eV, it fell short of all 14 measured coefficients, typically by a third."}}, "run_times": {"this_property": ["r²SCAN+SOC single point with band energies, 7 runs (22 atoms, 36 k-points): from 14 s (bands at 6 k-points) to 45 s (bands at 61 k-points) on 16 vCPUs (AMD EPYC), summing to 3.8 min.", "Gaussian-process model of a hybrid's correction to the bands, 3 runs: 1 to 2 s each on 4 vCPUs (AMD EPYC), summing to 4 s.", "HSE06+SOC single point with band energies, 3 runs (22 atoms, 15 k-points, light settings): from 1.8 min (bands at 9 k-points) to 2.1 min (bands at 12 k-points) on 32 vCPUs (AMD EPYC), summing to 5.8 min.", "BoltzTraP2, band interpolation and Boltzmann transport (22 atoms, 16 bands, 229 irreducible k-points): 4 s on 4 vCPUs (AMD EPYC).", "BoltzTraP2, band interpolation and search for valleys (22 atoms, 16 bands, 229 irreducible k-points): 2 s on 4 vCPUs (AMD EPYC).", "Together these used 4.1 vCPU-hours."]}}